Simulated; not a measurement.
{"property": "XPS core-level shifts at a defect", "host": "β-Ga₂O₃", "formula": "Ga2O3", "space_group": "C2/m", "defect": "Bi on a site of Ga", "symbol": "Bi_Ga(0)", "charge": 0, "series": ["Core-level shifts of Bi in β-Ga₂O₃", "Core-level shifts of the host's atoms around a guest on a site of Ga in β-Ga₂O₃"], "method": "Every value is calculated by DFT, and not measured, in the plane-wave PAW program VASP 6.6.1. The cell has 170 sites, on a lattice from r²SCAN in our DFT code, with one mean-value k-point, a cutoff of 410 eV, a finer grid for the density than usual and the PAW files Bi_d, Ga_d_GW and O. The start is the lowest state of this charge in an earlier search of many sites, shapes and spins, in r²SCAN and HSE06. Its relaxation is in the meta-GGA r²SCAN, as a closed shell. That state's bonds, charges and core levels are used to choose at most three atoms, within 5.5 Å of the defect. On that structure, r²SCAN, the screened hybrid HSE06 and the GGA PBEsol give each one's binding energy as the difference of two total energies (ΔSCF), without and with a whole core hole. Its electron leaves the cell, the valence electrons relax, and the atoms and the other core electrons are held. The hole has no spin, and there is no spin–orbit coupling. Such an energy holds a constant of the PAW file, so only its shift is given, from a reference in the same supercell. Our own code aligns each cell with the perfect one by its far atoms' core levels, and takes out the potential of a charged defect's images, as Kumagai and Oba's point charges (Phys. Rev. B 89, 195205) in the crystal's calculated static permittivity. Bader charges are from critic2, with the smooth valence density summed in the whole density's basins, so they can differ from all-electron ones. The warm-ups start from neutral atoms' density, which in a charged cell draws a harmless warning from VASP's mixer (BRMIX).", "definitions": "A positive shift is to a higher binding energy. It's that between two peaks of one sample, with one Fermi level, in the limit of few defects. A defect that moves the Fermi level also moves all the peaks together, which isn't counted. A charged defect's own potential is counted, with no screening by free carriers or by a nearby defect of the other sign. The initial-state part is from the Kohn–Sham core level in the ground state, and the screening part is the rest, which is negative where the electrons screen the hole better than at the reference. The final state is the one that an SCF with a closed shell reached, and there are no satellites, widths or intensities. Few atoms lie beside a dilute defect, so a shift doesn't show that its peak could be seen. A small v is a vacancy.", "lab_check": "This method missed its lab check, whose mark was a mean miss of 25%. On 36 shifts of a host's atom with one or two known bonds changed, r²SCAN's mean miss was 0.63 eV, or 56% of the measured shifts' mean size (59% in HSE06 and 52% in PBEsol). Of the 34 that were measured at 0.3 eV or more, it gave 33 the right sign and 1 almost no shift, but it gave the smaller shift of Si–H in silicon the wrong sign. All are lines of O, C, Si, Ge or As, so no metal's line was checked, and none was measured at a lone defect in a bulk crystal. They are of the same bond at a surface, at an interface or in a film, where its strain, screening and charge differ. Our shift was too large in 13 of the 14 where our defect was charged (mostly O–H), and too small in 15 of the 22 where it was neutral. On 6 shifts between two forms of a guest, mostly in heavily doped or implanted samples, r²SCAN's mean miss was 2.55 eV (89%), with every sign right. Most of that miss is from two shifts in SiO₂ between forms of opposite charge, which it made about 2.5 times too large.", "known_error": "In our tests in r²SCAN, a cell about twice as large moved 35 shifts at 16 charged defects by a mean 0.02 eV (1.5% of their mean size) and at most 0.08, and 12 shifts at 6 neutral ones by a mean 0.04 eV (6%) and at most 0.15, at a deep defect in silicon. A cutoff of 600 eV with harder PAW files for the light elements moved 20 shifts by a mean 0.01 eV (0.7%). Like atoms' core levels in the perfect cells differ by up to 0.04 eV, and mostly by under 0.01, so a shift of under 0.1 eV means little. Searching 47 defects again, with three times the random moves, found a state that was over 0.1 eV lower at 5 of their 154 stable charges (3%), all in oxides.", "notes": ["Bi's PAW file holds its 5s and 5p shells frozen. It wasn't tested, but in our tests on gas molecules such files made W's and Pt's 4f shifts 31 and 4% larger than all-electron ΔSCF's in PySCF."], "lines": [{"line": "Bi 4f", "atom": "Bi1", "which": "the defect's own Bi", "neighbours_in_r²SCAN": "6 O at 2.22 to 2.37 Å", "Bader_charge_in_r²SCAN_e": 1.98, "against": "the line of Bi_Ga(+2) in the same crystal", "note": "With the hole in the reference the lowest empty level lies only 0.12 eV in r²SCAN and 0.05 eV in PBEsol above the highest filled one, at this k-point, and the far atoms feel only part of the charge that they do of a hole in the perfect crystal (54% in PBEsol). So some charge may have fallen towards that hole, or another final state may lie close by, and this shift is less sure.", "shift_eV": {"r²SCAN": -2.02, "HSE06": -2.19, "PBEsol": -1.87}, "agreement_between_methods": "The three methods agree on the sign. They span 0.32 eV, or 16% of their mean size.", "parts_in_r²SCAN_eV": {"initial_state": -2.23, "screening": 0.21}, "alignment_and_images_included_in_r²SCAN_eV": -0.58, "reference_sites_in_r²SCAN": [{"neighbours": "6 O at 2.06 to 2.14 Å", "Bader_charge_e": 2.6}]}, {"line": "O 1s", "atom": "O2", "which": "the O whose bonds the defect changes most, or one of several such, which is on or near a site of its own, 2.2 Å from the nearest part of the defect", "neighbours_in_r²SCAN": "2 Ga at 1.81 Å and 1 Bi at 2.22 Å", "Bader_charge_in_r²SCAN_e": -1.3, "against": "the line of O on the same kind of site in the perfect crystal", "shift_eV": {"r²SCAN": -0.57, "HSE06": -0.58, "PBEsol": -0.52}, "shift_from_the_mean_line_of_all_its_sites_eV": {"r²SCAN": -0.44, "HSE06": -0.45, "PBEsol": -0.41}, "agreement_between_methods": "The three methods agree on the sign. They span 0.06 eV, or 11% of their mean size.", "parts_in_r²SCAN_eV": {"initial_state": -0.38, "screening": -0.19}, "alignment_and_images_included_in_r²SCAN_eV": 0.13, "reference_sites_in_r²SCAN": [{"share": 0.33, "neighbours": "4 Ga at 1.87 to 2.08 Å", "Bader_charge_e": -1.31, "shift_from_the_mean_eV": 0.1}, {"is_this_atom's": true, "share": 0.33, "neighbours": "3 Ga at 1.84 to 1.94 Å", "Bader_charge_e": -1.3, "shift_from_the_mean_eV": 0.12}, {"share": 0.33, "neighbours": "3 Ga at 1.84 to 1.94 Å", "Bader_charge_e": -1.3, "shift_from_the_mean_eV": -0.22}]}, {"line": "O 1s", "atom": "O8", "which": "of the O at and around the defect, the one with the largest initial-state shift, which is on or near a site of its own, 3.1 Å from the nearest part of the defect", "neighbours_in_r²SCAN": "3 Ga at 1.86 to 1.99 Å", "Bader_charge_in_r²SCAN_e": -1.3, "against": "the line of O on the same kind of site in the perfect crystal", "shift_eV": {"r²SCAN": 0.26, "HSE06": 0.27, "PBEsol": 0.24}, "shift_from_the_mean_line_of_all_its_sites_eV": {"r²SCAN": 0.38, "HSE06": 0.4, "PBEsol": 0.35}, "agreement_between_methods": "The three methods agree on the sign. They span 0.03 eV, or 12% of their mean size.", "parts_in_r²SCAN_eV": {"initial_state": 0.41, "screening": -0.15}, "alignment_and_images_included_in_r²SCAN_eV": 0.13, "reference_sites_in_r²SCAN": [{"share": 0.33, "neighbours": "4 Ga at 1.87 to 2.08 Å", "Bader_charge_e": -1.31, "shift_from_the_mean_eV": 0.1}, {"is_this_atom's": true, "share": 0.33, "neighbours": "3 Ga at 1.84 to 1.94 Å", "Bader_charge_e": -1.3, "shift_from_the_mean_eV": 0.12}, {"share": 0.33, "neighbours": "3 Ga at 1.84 to 1.94 Å", "Bader_charge_e": -1.3, "shift_from_the_mean_eV": -0.22}]}], "structure_in_r²SCAN": {"shape": "One Bi lies on a 6-fold site of Ga, with 6 O at 2.22 to 2.37 Å. The site of Ga that holds Bi is of kind 2 of 2, which has 6 O at 1.94 to 2.07 Å in the perfect crystal.", "largest_force_eV_per_Å": 0.03, "triplet_above_the_closed_shell_at_this_structure_and_k_point_eV": 2.75, "nearest_and_most_shifted_atoms": {"columns": "atom, x, y and z (Å from the defect's middle), Bader charge (e), and initial-state shift (eV; Bi 4f, Ga 2p and O 1s) from its own site in the perfect crystal, or for one of the defect's own atoms from its reference", "rows": ["Bi1 0.000 0.000 0.000 +1.98 -2.23", "O2 -2.206 0.001 -0.215 -1.30 -0.38", "O3 0.542 -1.855 -1.145 -1.28 -0.19", "O4 0.542 1.854 -1.151 -1.29 -0.19", "O5 2.111 -0.002 0.956 -1.31 -0.12", "O6 -0.090 1.697 1.647 -1.30 -0.08", "O7 -0.087 -1.698 1.649 -1.30 -0.08", "O8 -1.032 0.000 -2.921 -1.30 +0.41", "Ga9 0.042 3.149 0.177 +2.00 -0.01", "Ga10 0.045 -3.151 0.188 +2.00 -0.02", "Ga11 -0.075 -1.593 -2.846 +1.90 +0.09", "Ga12 -0.075 1.593 -2.854 +1.90 +0.10", "Ga13 1.796 1.542 2.295 +2.00 +0.01", "Ga14 1.804 -1.549 2.298 +2.00 +0.01", "Ga15 3.362 0.002 -0.431 +1.90 +0.04", "Ga16 -3.017 -1.595 -0.490 +1.91 -0.05", "O17 -2.411 0.006 2.556 -1.30 +0.13", "O18 2.794 0.002 -2.188 -1.30 +0.12", "Ga19 -2.963 -0.001 -3.384 +1.99 +0.17"]}, "references": {"Bi_Ga(+2)": "One Bi lies on a 6-fold site of Ga, with 6 O at 2.06 to 2.14 Å. The site of Ga that holds Bi is of kind 2 of 2, which has 6 O at 1.94 to 2.07 Å in the perfect crystal."}, "primitive_cell_Å": ["0.0000 3.0398 0.0000", "-1.3888 0.0000 5.6410", "6.1283 -1.5199 0.0022"], "supercell_matrix": [[-2, -2, -1], [-4, 1, 0], [1, -1, -2]], "nearest_image_Å": 12.6}, "run_times": ["r²SCAN relaxation in VASP, with core levels and a triplet's single point, 2 runs (170 atoms): 2,006 to 3,301 s each on 16 vCPUs (AMD EPYC).", "r²SCAN relaxation of the perfect cell in VASP, with core levels (170 atoms): 1,010 s on 16 vCPUs (AMD EPYC).", "r²SCAN single point in VASP, and its Bader charges in critic2, 3 runs (170 atoms): 453 to 665 s each on 16 vCPUs (AMD EPYC).", "r²SCAN single points without a core hole and with each, in VASP, from a semilocal warm-up, 3 runs (170 atoms): 929 to 2,149 s each on 16 vCPUs (AMD EPYC, Intel Xeon).", "HSE06 single point without a core hole, in VASP, from a semilocal warm-up, 3 runs (170 atoms): 2,141 to 3,556 s each on 16 vCPUs (AMD EPYC, Intel Xeon).", "HSE06 single point with a core hole, in VASP, from a semilocal warm-up, 7 runs (170 atoms): 2,463 to 4,660 s each on 16 vCPUs (AMD EPYC, Intel Xeon).", "PBEsol single points without a core hole and with each, in VASP, from a semilocal warm-up, 3 runs (170 atoms): 723 to 1,102 s each on 16 vCPUs (AMD EPYC).", "PBEsol single point without a core hole, in VASP, from a semilocal warm-up (170 atoms): 371 s on 16 vCPUs (AMD EPYC)."]}